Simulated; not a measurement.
{"formula": "FeRhGa2", "space_group": "P4/mmm", "property": "optical response and colour of a metal", "method": {"name": "r²SCAN", "program": "dft", "known_error": "In our tests on 21 metals, its reflectance near 633 nm missed the measured one by 4 percentage points in the median, but by 19 to 28 in copper, TiN and AuAl₂, and in an earlier test by 38 in VN."}, "notes": ["The spectrum is that of independent particles, without local fields or spin–orbit coupling. The free electrons' damping isn't calculated, but taken as 0.1 eV. The transitions between bands are smeared by 0.1 eV, and their lifetimes, which would smooth peaks and dips, are left out.", "A reflectance is a flat surface's at normal incidence, and the colour is that of its mirror reflection in daylight. They and ε are means over polarisations. The film is free-standing and has that mean ε, and the sunlight is AM1.5G. The sphere is far smaller than the wavelength, and a value for a range is a mean over photon energy.", "These are the figures of the magnetic order that is given, and can change much with that order. The plasma energy and colour can be far off if the moments are false.", "The lowest plasmon is taken as the first energy at which ε₁ rises through zero with an ε₂ under 2, or under 5 if that zero is sharp. The strongest peak of energy loss can lie far higher. Over 8 eV ε₁ often grazes zero, so the plasmon can be many eV wide, and another zero could have counted. Its energy hasn't been tested against measurement.", "The remaining notes are on the crystal's structure and ground state.", "r²SCAN puts the magnetic metals Cr, Fe and Co too low in energy beside many of their compounds, so one that has been made can seem unstable, most of all where that element is among its competing phases.", "r²SCAN can give a metal moments that are too large, or that the real one lacks, and can choose the wrong order."], "caution": "The crystal's structure or ground state is in some doubt; see the notes after the results.", "structure": {"cell": {"a": 2.893, "c": 6.316}, "sites": [["Fe", "1a", 0, 0, 0], ["Rh", "1b", 0, 0, 0.5], ["Ga", "2h", 0.5, 0.5, 0.2488]], "relaxed_in": "r²SCAN", "starting_structure": "a calculated one from the Alexandria database"}, "values": {"unscreened_plasma_energy_of_free_electrons_eV": 3.06, "least_unscreened_plasma_energy_over_polarisations_eV": 2.89, "polarisation_of_plasmon_and_onset": "along c", "lowest_plasmon_eV": 18.38, "interband_onset_eV": null, "reflectance_percent": {"450 nm": 48, "550 nm": 50, "633 nm": 54, "650 nm": 55}, "permittivity_at_633_nm": {"ε1": 1.7, "ε2": 22}, "interband_ε2": {"0.5 eV": 11, "0.75 eV": 22, "1 eV": 28, "1.25 eV": 38, "1.5 eV": 34, "2 eV": 21, "3 eV": 14, "5 eV": 8.9}, "colour_CIELAB": {"L*": 77, "a*": 2, "b*": 3, "C*": 4}, "sunlight_absorbed_by_an_opaque_piece_percent": 46, "daylight_through_a_10_nm_film_percent": 24, "width_of_hyperbolic_range_eV": 0.0, "absorption_of_a_small_sphere_in_water_um2_per_um3": {"400 to 700 nm": 14, "700 to 1350 nm": 3.7}, "mean_interband_ε2_from_800_to_2500_nm": 28}, "ground_state": {"method": "r²SCAN", "program": "dft", "energy_above_hull_meV_per_atom": 116, "magnetic_order": "antiferromagnetic"}, "notes_on_the_results": {"notes": ["The free electrons' plasma energy is 3.06 eV (2.9 across c and 3.4 along c). The plasmon is given for light polarised along c, where the crystal conducts best. That polarisation's ε₁ first rises through zero at 0.47 eV, but with an ε₂ of 21 that is too damped to count as a plasmon. The lowest zero that is sharp, or has little loss, is the plasmon at 18.38 eV.", "Up to 8 eV, the mean ε₂ of the transitions between bands has local peaks of 38 at 1.3 eV and 12 at 6.8 eV. For light polarised along c, the ε₂ of the transitions between bands is already over 1 at 0.3 eV, the lowest energy that is looked at, so no onset is given. A clear window, in which it stays under 1 just above the plasmon, is looked for only where the plasmon lies under 5 eV.", "At 633 nm, depending on the polarisation, it reflects 52% across c and 57% along c, a contrast of 4 points by the unrounded values.", "The absorption of a small sphere of it in water has no strong, clear peak between 0.5 and 5 eV, but rises to 43 μm² per μm³ by 5 eV. The sphere's plasmon needs ε₁ near −3.5 and a small ε₂.", "From 2.19 eV to 3.94 eV, ε₁ is negative for one polarisation and positive for another, and that is the widest of several such stretches. But to count as hyperbolic it has to be larger in size than ε₂ in both, and no such range is 0.05 eV wide. Within that stretch it comes nearest at 3.20 eV, where ε is 4.2 + 11i across c and −5.7 + 16i along c.", "The remaining notes are on the crystal's structure and ground state.", "Another structure of this formula, one built by analogy with a form of RuRhGa₂, in space group I4/mmm, lies 7 meV per atom below the crystal."]}, "run_times": {"this_property": ["r²SCAN single point with independent-particle optics (8 atoms, 810 k-points, 405-point k-mesh for the optics, 114 bands, k·p interpolation between the k-points, spin-polarised): 1.9 min on 4 vCPUs (AMD EPYC)."]}}